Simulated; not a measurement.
{"formula": "SrTeO4", "space_group": "Pbcn", "property": "point defect", "of": {"defect": "interstitial O"}, "method": {"name": "r²SCAN supercell at one k-point, searched from several starting structures in PBEsol, relaxed in VASP, given its energies by single points in our DFT code, corrected for its size, and set against HSE06's band edges", "program": "VASP 6.6.1 for the supercells' structures, with our DFT code for their energies, our DFT code for the band edges and the permittivity, and pydefect 0.10.1 for the correction", "known_error": "This sort of defect wasn't checked systematically, but donors' levels deeper than 0.1 eV were 0.4 eV from measured ones on average, and anion vacancies' 0.6 eV; formation energies were 0.5 eV off for Schottky and Frenkel pairs, nearly all in halides, and a like calculation of neutral oxygen vacancies was 0.8 eV off. All those tests but the oxygen vacancies' had VASP's energies for the supercells, and not our DFT code's. The cells weren't relaxed again in our DFT code, which would usually change the energies only slightly. A capture's relaxation and emission peak are more sensitive to that."}, "notes": ["Charges from +2 to −2 were calculated, in a supercell of 96 atoms whose images lie 11.2 Å apart. There, at one mean-value k-point, away from Γ, VASP relaxed 16 defect structures with PBEsol, and then, with r²SCAN, the best at each charge that the defect held. A relaxation stops, often at its first step in the second functional, once it is predicted to gain under 4 meV more in the first or 8 meV in the second, and that gain is counted. One that runs out of steps may have up to 50 meV left. The size correction (after Kumagai and Oba) uses a static permittivity of 7.2 to 12.7 by axis.", "O₂ is taken as no richer than at 1000 K and 1 bar, and all else is at 0 K.", "The remaining notes are on the crystal's structure and ground state.", "The gap in r²SCAN is typically 20 to 30% too narrow, by our tests."], "caution": "Some of these results are doubtful; see the notes after them.", "values": {"host_band_gap_eV": 4.32, "stable_charges": [1, 0, -1, -2], "further_charges_may_be_stable": true, "transition_levels": [{"charges": "+1/0", "above_valence_band_eV": 1.9, "below_conduction_band_eV": 2.42}, {"charges": "0/-1", "above_valence_band_eV": 2.91, "below_conduction_band_eV": 1.41}, {"charges": "-1/-2", "above_valence_band_eV": 3.17, "below_conduction_band_eV": 1.15}], "formation_energy_with_fermi_level_at_valence_band_top_eV": {"+1": 0.76, "0": 2.66, "-1": 5.57, "-2": 8.74}, "formation_energy_with_fermi_level_in_mid_gap_eV": 2.66, "growth_for_these_energies": {"favours_the_defect": "most", "chemical_potentials_from_elements_at_0_K_eV": {"O": -1.1}, "in_equilibrium_with": ["O₂ gas at 1000 K and 1 bar"]}, "opposite_growth": {"chemical_potentials_from_elements_at_0_K_eV": {"O": -1.22}, "in_equilibrium_with": ["solid Sr₃TeO₆ from the Materials Project", "solid Sr₃Te₄O₁₁ from the Materials Project"], "adds_to_formation_energy_eV": 0.11}, "unpaired_electrons": {"+1": 1, "0": 0, "-1": 1, "-2": 0}, "capture_of_a_carrier": {"charge_before": 1, "captures": "electron", "zero_phonon_line_eV": 2.42, "relaxation_energy_eV": 1.38, "mean_phonon_energy_meV": null, "huang_rhys_factor": null, "classical_barrier_to_nonradiative_capture_eV": null, "emission_peak_if_radiative_eV": 1.04, "emission_width_at_300_K_eV": 0.78}}, "structure": {"cell": {"a": 5.6, "b": 13.15, "c": 5.03}, "sites": [["Sr", "4c", 0, 0.1664, 0.25], ["Te", "4c", 0, 0.4302, 0.25], ["O", "8d", 0.1874, 0.4577, 0.5724], ["O", "8d", 0.2143, 0.3333, 0.1314]], "relaxed_in": "r²SCAN", "starting_structure": "a measured one from the Crystallography Open Database"}, "ground_state": {"method": "r²SCAN", "program": "our DFT code", "energy_above_hull_meV_per_atom": 0, "magnetic_order": "none"}, "notes_on_the_results": {"notes": ["Aligned by the mean electrostatic potential, HSE06's valence-band top lies 0.85 eV below r²SCAN's, and its conduction-band bottom 0.35 eV above r²SCAN's, whose gap is 3.12 eV with the supercell's settings. These values leave out spin–orbit coupling, which hardly changes the ground state's gap. Unless it is said below, a deep level stays put while those edges move, so its depth changes by that edge's shift.", "The formation energies and levels are from single points in our DFT code with r²SCAN, at the same k-point, on the structures that VASP relaxed: the perfect cell's and the defect's at charges of +2, +1, 0, −1 and −2. The elements' energies are our DFT code's too, as the chemical potentials are. The structures, the spins, the orbitals that decide which states count and the relaxation that follows a capture are VASP's. So are r²SCAN's own gap and band edges above, and the energy by which the perfect crystal traps a carrier, which therefore compares only roughly with the energies here.", "At a charge of −2, it has 1 Te at 1.92 Å and 3 Sr at 2.55 to 2.69 Å, and one O atom has moved 0.9 Å away from it. At a charge of −1, with one unpaired electron and 90% of the atoms' spin on two O, it has 1 Te at 1.99 Å, 1 O at 2.13 Å and 2 Sr at 2.58 Å, and one O atom has moved 0.8 Å away from it. At a charge of 0, it has 1 O at 1.49 Å. At a charge of +1, with one unpaired electron and 85% of the atoms' spin on two O, it has 1 O at 1.35 Å. At a charge of +2, it has 1 O at 1.35 Å.", "From its element at 0 K, whatever else that would form, it costs 1.10 eV less.", "At a charge of +1 the defect can capture an electron from the conduction-band bottom, which frees 2.42 eV. The atoms then move, and give 1.38 eV to phonons, so the emission peaks at 1.04 eV. Of that relaxation, 0.35 eV is the correction for the cell's size, mostly for the ions' polarisation beyond it. The motion and its forces are only those within the cell. By the forces that set off that motion, the phonons' mean energy is 69 meV, and so the Huang–Rhys factor is 20. That makes the band 0.73 eV wide at half its height in the cold, and 0.78 eV at 300 K. The two states' parabolas cross 0.20 eV up, which is the classical barrier to capture without light. Any error in HSE06's gap passes into these energies. The atoms' path between the two charges isn't known, so the phonons' energy, the Huang–Rhys factor and the barrier can't be trusted. The electron is taken from its band's edge, though by this method it first traps itself in this crystal, by 0.63 eV, which would lower the zero-phonon line by as much. In our tests in GaN, this method's emission peaks were 0.15 to 0.9 eV too low.", "At a charge of +2, but for the move of the valence-band top to HSE06's, holes are bound hardly more deeply than in the perfect crystal, if at all, and may lie on the host. So that charge isn't counted. Whether a charge more positive than +1 is stable isn't known, since that turns on an energy that this method can't give.", "These numbers aren't settled, and are only for information. With the Fermi level at the valence-band top, the formation energy came out at 0.57 eV at a charge of +2. Counted from the valence-band top, the runs put the level (+2/+1) at 0.19 eV.", "Each charge's spin was chosen at a k-point that splits degenerate levels, and in PBEsol unless another came close there, so a higher one may be the true one. Only its likeliest places were calculated, so a lower one may have been missed. Only the nearest neighbours are listed, so longer bonds may be left out. HSE06 often makes so wide a gap too narrow, by a few tenths of an eV or, in the widest, by over 2 eV, so levels may lie further from one edge or both than is given, and one just inside the true gap may be missed. The edges' error also passes into the formation energies of charged states, and of those with a shallow or localised carrier."]}, "run_times": {"this_property": ["Our DFT code, r²SCAN single point, 7 runs: from 13 s (24 atoms, 24 k-points) to 99 s (97 atoms, 1 k-point, spin-polarised, charged cell) on 4 vCPUs (Intel Xeon), summing to 6.0 min.", "Our DFT code, HSE06 single point with band energies (24 atoms, 18 k-points, bands at 1 k-point): 83 s on 16 vCPUs (AMD EPYC).", "Our DFT code, r²SCAN single point with band energies (24 atoms, 64 k-points, bands at 4 k-points): 21 s on 4 vCPUs (AMD EPYC).", "Our DFT code, r²SCAN DFPT Γ-point phonons, permittivity and Born charges with their ground state (24 atoms, 24 k-points, further k-points of its own for the field's response): 5.6 min on 4 vCPUs (Intel Xeon Platinum 8259CL).", "pydefect, finite-size charge corrections, 16 runs: 2 to 3 s each on 4 vCPUs (AMD EPYC), summing to 40 s.", "Its runs, timed or not, include those on the perfect crystal, and any on an element, but not those behind its hull of competing phases."]}}